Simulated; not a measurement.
{"formula": "LaScMn2Si2C", "space_group": "Cm", "property": "magnetic ordering temperature, exchange couplings and magnons", "method": {"name": "r²SCAN linear response, with a classical Monte Carlo", "program": "The DFT code and UppASD 6.0.2"}, "notes": ["These values belong to the calculated collinear order, which may well not be the real one, and another order would have others.", "The spins are turned slightly, with all the electrons free to relax, and the energy is mapped on E = −Σ J e·e over pairs of unit vectors, so a positive J favours parallel spins.", "The model leaves out anisotropy, which can hold a collinear order against a small gain.", "The Curie–Weiss temperature is much rougher than an ordering temperature, and can have the wrong sign where couplings compete.", "A coupling's neighbours are the number of such pairs that an atom of its first site has, on average.", "An element's sites are numbered as they come in the structure.", "The remaining notes are on the crystal's structure and ground state.", "r²SCAN can give a metal moments that are too large, or that the real one lacks, and can choose the wrong order."], "caution": "Some of these results are doubtful; see the notes after them.", "structure": {"cell": {"a": 10.971, "b": 3.922, "c": 7.045, "beta": 129.14}, "sites": [["La", "2a", 0, 0, 0], ["Sc", "2a", 0.1304, 0, 0.5757], ["Mn", "2a", 0.3712, 0, 0.2131], ["Mn", "2a", 0.7756, 0, 0.3845], ["Si", "2a", 0.4296, 0, 0.6056], ["Si", "2a", 0.709, 0, 0.9697], ["C", "2a", 0.5825, 0, 0.3293]], "relaxed_in": "r²SCAN", "starting_structure": "a calculated one from the Open Quantum Materials Database"}, "values": {"curie_temperature_K": null, "mean_field_temperature_K": null, "curie_weiss_temperature_K": -574, "model_keeps_the_order": false, "magnon_bandwidth_meV": null, "mean_spins_with_what_they_induce_μB": {"Mn1": 2.92, "Mn2": 2.87}, "chief_couplings": [{"pair": "Mn1–Mn2", "distance_Å": 2.83, "neighbours": 2, "spins": "opposed", "J_meV": -36.0}, {"pair": "Mn1–Mn2", "distance_Å": 3.79, "neighbours": 1, "spins": "opposed", "J_meV": -110.1}, {"pair": "Mn1–Mn2", "distance_Å": 5.35, "neighbours": 1, "spins": "opposed", "J_meV": -15.9}, {"pair": "Mn1–Mn2", "distance_Å": 5.46, "neighbours": 2, "spins": "opposed", "J_meV": 20.6}, {"pair": "Mn1–Mn2", "distance_Å": 6.45, "neighbours": 1, "spins": "opposed", "J_meV": -10.7}, {"pair": "Mn1–Mn1", "distance_Å": 3.92, "neighbours": 2, "spins": "parallel", "J_meV": 5.9}, {"pair": "Mn1–Mn1", "distance_Å": 5.83, "neighbours": 4, "spins": "parallel", "J_meV": -7.5}, {"pair": "Mn2–Mn2", "distance_Å": 3.92, "neighbours": 2, "spins": "parallel", "J_meV": -11.5}]}, "ground_state": {"method": "r²SCAN", "program": "dft", "energy_above_hull_meV_per_atom": 110, "magnetic_order": "ferrimagnetic"}, "notes_on_the_results": {"notes": ["In this calculation it is a metal.", "All of one atom's couplings add up to: Mn1 +206, Mn2 +147 meV. In such a sum each counts as positive where it favours this order. The model fades them out between 12 and 24 Å, and each sum is of the faded ones, though the chief couplings are given whole. Couplings that aren't listed change these sums markedly. In the model, parallel spins lie 163 meV per spin above this order, with the structure held.", "Cooled in UppASD, the model ends in another collinear order, 6.4 meV per spin below this order. That gain is 6.7% of the cooled state's energy. In that state the Mn1–Mn2 pairs at 2.83 Å that are opposed in this order have a mean cosine of 0.00, and the Mn1–Mn2 pairs at 5.46 Å that are opposed in this order have a mean cosine of +1.00.", "In a classical Monte Carlo (UppASD) the cooled state orders at 308 K, against 745 K in mean field. Since that state isn't the collinear order that was calculated, neither of its temperatures is given as a value. Couplings from small turns may not hold so far from the calculated order, so they suggest only that turning some spins would lower it.", "The response is on a k-mesh of 756 points, with a smearing of 0.1 eV.", "A metal's distant couplings converge slowly. In our test on 142 metals of up to 16 atoms, by the force theorem, a k-mesh 1.5 times as fine, with the couplings faded out by 36 Å, changed the mean-field temperature by a median 1%. It changed those stiffnesses and magnon speeds that we would give as values by a median 3%, and one in ten by over 14%, and it reversed the order's stability against small turns in 9 of the metals."]}, "run_times": {"this_property": ["r²SCAN single point (7 atoms, 144 k-points, spin-polarised, light settings): 12 s on 4 vCPUs (AMD EPYC).", "r²SCAN single point with exchange couplings (7 atoms, 756 k-points, spin-polarised): 9.0 min on 16 vCPUs (Intel Xeon).", "UppASD, classical Heisenberg Monte Carlo temperature scan with the model's ground state (2 spins and 990 couplings per cell, supercells of some thousands of spins): 8.5 min on 2 vCPUs (AMD EPYC).", "Together these used 2.7 vCPU-hours."]}}